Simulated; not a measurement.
{"formula": "LaSe2", "space_group": "Pma2", "property": "effective masses", "method": {"name": "r²SCAN+rVV10 without spin–orbit coupling or phonons, as the bare bands' conductivity masses, averaged over each edge's carriers at 300 K", "program": "The DFT code and BoltzTraP2 26.3.1", "known_error": "In our tests against HSE06 with spin–orbit coupling, r²SCAN's mean masses were 8% off for the electrons of 12 semiconductors and 13% off for the holes of nine, which were mostly too light."}, "notes": ["A carrier's mass is the harmonic mean over directions.", "The distance to the next band is the least at one k-point, among the states within 0.1 eV of the edge.", "Values are capped at 50 mₑ. A heavier mass is only rough, and the interpolation's noise can make it far too light.", "Coordinates of k are in the reciprocal axes of the conventional cell."], "caution": "The crystal's structure or ground state is in some doubt; see the notes after the results.", "values": {"electron_mass_mₑ": 0.42, "electron_masses_by_direction_mₑ": {"along a": 0.35, "along b": 0.37, "along c": 0.62}, "electron_density_of_states_mass_mₑ": 0.42, "effective_density_of_conduction_states_at_300_K_per_cm3": 6.9e+18, "conduction_bottom_at": "Γ", "distance_to_the_next_conduction_band_eV": 0.62, "hole_mass_mₑ": 0.22, "hole_masses_by_direction_mₑ": {"along a": 0.1, "along b": 0.27, "along c": "over 50"}, "hole_density_of_states_mass_mₑ": 2.1, "effective_density_of_valence_states_at_300_K_per_cm3": 7.5e+19, "valence_top_at": "near k = (0.48, 0.5, 0.45)", "distance_to_the_next_valence_band_eV": 0.0}, "structure": {"cell": {"a": 8.485, "b": 4.248, "c": 8.61}, "sites": [["La", "2a", 0, 0, 0], ["La", "2c", 0.25, 0.4644, 0.4474], ["Se", "2a", 0, 0, 0.3587], ["Se", "2b", 0, 0.5, 0.7277], ["Se", "2c", 0.25, 0.4906, 0.0904], ["Se", "2c", 0.25, 0.8942, 0.7247]], "relaxed_in": "r²SCAN+rVV10", "starting_structure": "a guess, made by putting other elements into another crystal's structure, and relaxing or resizing it with learned potentials"}, "ground_state": {"method": "r²SCAN+rVV10", "program": "dft", "energy_above_hull_meV_per_atom": 7, "magnetic_order": "none"}, "notes_on_the_results": {"notes": ["Holes, whose edge lies at a point near k = (0.48, 0.5, 0.45): 0.10 mₑ along a, 0.27 along b and over 140 along c, with a harmonic mean of 0.22. Their density-of-states mass, with all bands and valleys, is 2.07 mₑ. At the edge's own wavevector, the next band lies 0.03 eV lower. Among the states within 0.1 eV of the edge, that vertical distance falls to zero.", "The remaining notes are on the crystal's structure and ground state.", "The crystal lies 7 meV per atom above another structure of this formula, one from the Materials Project in space group P2_1/c.", "In r²SCAN+rVV10, a gap as narrow as this crystal's is often half the real one, or less."]}, "run_times": {"this_property": ["r²SCAN+rVV10 single point with band energies, 6 runs (12 atoms, 72 k-points): from 12 s (bands at 39 k-points) to 37 s (bands at 320 k-points) on 16 vCPUs (AMD EPYC), summing to 3.0 min.", "r²SCAN+rVV10 single point with band energies (12 atoms, 72 k-points, bands at 1 k-point): 21 s on 4 vCPUs (Intel Xeon).", "BoltzTraP2, band interpolation and Boltzmann transport (12 atoms, 4 bands, 698 irreducible k-points): 12 s on 4 vCPUs (Intel Xeon).", "Together these used 51 vCPU-minutes."]}}